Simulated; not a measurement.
{"formula": "UHfS4", "space_group": "Imma", "property": "plasma frequency and Fermi velocity", "method": {"name": "r²SCAN+rVV10", "program": "The DFT code and BoltzTraP2 26.3.1", "known_error": "In our tests on 28 metals, its plasma frequencies missed the measured ones by 13% in the median and were mostly too high, most of all in the magnets Fe and FeSn, at 1.7 and 2.6 times the measured."}, "notes": ["BoltzTraP2 interpolated the bands from 268 irreducible k-points. The sums over the Fermi surface are at 300 K, without spin–orbit coupling. The plasma frequency is Drude's, unscreened. All electrons are taken to have one mean free path λ, which isn't calculated. Correlations that make electrons heavier are left out.", "In reality an actinide's 5f bands are much changed by spin–orbit coupling and by correlation, which are left out, so these figures are only a rough guide wherever those bands reach the Fermi level.", "These are the figures of the magnetic order that is given, and can change much with that order.", "The remaining notes are on the crystal's structure and ground state.", "A partly filled 5f shell has several states in r²SCAN, and a calculation can end in one that is up to 0.1 eV per atom above the lowest, with another gap and another ranking of the magnetic orders.", "The ground state's moments on uranium are the spins alone, without the orbital moments that spin–orbit coupling brings. The real moments on uranium, and their order, may be quite different, or they may vanish.", "r²SCAN puts the filled 5f levels of uranium too high and the empty ones too low, which can close a gap, and then makes its magnetic order unreliable.", "r²SCAN+rVV10 can give a metal moments that are too large, or that the real one lacks, and can choose the wrong order."], "caution": "Some of these results are doubtful; see the notes after them.", "values": {"plasma_frequency_eV": 0.59, "rms_fermi_velocity_1e5_m_per_s": 1.39, "resistivity_times_mean_free_path_1e-16_ohm_m2": 214, "lowest_plasma_frequency_eV": 0.38, "highest_plasma_frequency_eV": 0.84, "resistivity_times_mean_free_path_along_best_axis_1e-16_ohm_m2": 106, "resistivity_times_mean_free_path_along_worst_axis_1e-16_ohm_m2": 490, "spin_polarisation_of_current_percent": 100}, "structure": {"cell": {"a": 7.269, "b": 8.099, "c": 10.654}, "sites": [["U", "4a", 0, 0, 0], ["Hf", "4c", 0.25, 0.25, 0.25], ["S", "8h", 0, 0.0293, 0.2522], ["S", "8i", 0.2457, 0.25, 0.0109]], "relaxed_in": "r²SCAN+rVV10", "starting_structure": "a calculated one from the Alexandria database"}, "ground_state": {"method": "r²SCAN+rVV10", "program": "dft", "energy_above_hull_meV_per_atom": 72, "magnetic_order": "ferromagnetic"}, "notes_on_the_results": {"notes": ["The plasma frequency is 0.84 eV along a, 0.44 along c and 0.38 along b, with a root mean square of 0.59.", "The resistivity times λ is 106 × 10⁻¹⁶ Ω m² along a, 389 along c and 490 along b, with a harmonic mean of 214.", "The mean plasma frequency is 0.59 eV for the majority spin and 0.00 eV for the minority spin, which add in squares. In these sums the two spins have 0.18 and 0.00 states per eV and atom. With one relaxation time, the current's spin polarisation is 100%, in favour of the majority spin.", "In this method it has few carriers, whose number rests on a slight overlap of the bands, so these figures are only rough.", "The remaining notes are on the crystal's structure and ground state.", "The ground state's bands, in r²SCAN+rVV10, touch or overlap only slightly, and that functional can close a real gap.", "Spin–orbit coupling takes the ground state's density of states at the Fermi level from 0.20 to 0.27 per eV per atom."]}, "run_times": {"this_property": ["r²SCAN+rVV10 single point with band energies, 5 runs (12 atoms, 384 k-points, spin-polarised): from 50 s (bands at 54 k-points) to 1.9 min (bands at 320 k-points) on 16 vCPUs (Intel Xeon), summing to 7.0 min.", "BoltzTraP2, band interpolation and Boltzmann transport, 3 runs (12 atoms, 6 bands): from 3 s (54 irreducible k-points) to 4 s (268 irreducible k-points) on 4 vCPUs, summing to 11 s.", "Together these used 1.9 vCPU-hours."]}}